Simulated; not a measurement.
{"formula": "Tl2Cu2SnS4", "space_group": "Ibam", "property": "electronic permittivity and Born charges", "method": {"name": "HSE06 perturbation theory, with the ions held, on the structure from r²SCAN", "program": "dft", "known_error": "In our tests of HSE06 on 19 crystals without moments, the electronic permittivity was typically 2% from the measured one, and at worst 35% too low."}, "notes": ["The indices and the reflectance, at normal incidence, hold well below the gap and above the vibrations, and the polarisability is by Clausius and Mossotti's relation. A single permittivity is a mean over directions, and the single index and the reflectance follow from the mean electronic permittivity. The principal indices are listed lowest first, and the birefringence is their spread.", "Tensors have x along a and y in the plane of a and b, and a Born tensor is that of the atom at its site's listed position, with a row for each direction of the field.", "The structure's stability wasn't tested in HSE06.", "The values leave out spin–orbit coupling.", "The remaining notes are on the crystal's structure and ground state.", "r²SCAN puts Cu's and Ag's filled d levels too high, so such a compound's gap is typically 0.6 to 1.1 eV too narrow, and can close.", "With spin–orbit coupling a gap in r²SCAN is usually too narrow, so it needn't be nearer the real one than the gap without."], "caution": "Some of these results are doubtful; see the notes after them.", "structure": {"cell": {"a": 5.29, "b": 11.503, "c": 13.614}, "sites": [["Tl", "8j", 0.2364, 0.3789, 0], ["Cu", "8g", 0, 0.2748, 0.25], ["Sn", "4a", 0, 0, 0.25], ["S", "16k", 0.2328, 0.1308, 0.1448]], "relaxed_in": "r²SCAN", "starting_structure": "a measured one from the Crystallography Open Database"}, "values": {"electronic_permittivity": 7.74, "refractive_index": 2.78, "principal_refractive_indices": [2.76, 2.774, 2.813], "birefringence": 0.053, "reflectance_below_the_gap": 0.222, "electronic_polarisability_Å3_per_formula_unit": 34.2, "electronic_permittivity_tensor": [[7.7, 0, 0], [0, 7.91, 0], [0, 0, 7.62]], "born_charges_e": [{"site": "Tl", "mean": 2.26, "tensor": [[2.41, 0.15, 0], [-0.03, 1.81, 0], [0, 0, 2.55]]}, {"site": "Cu", "mean": 0.91, "tensor": [[0.83, 0, 0.05], [0, 1.1, 0], [0.03, 0, 0.82]]}, {"site": "Sn", "mean": 3.22, "tensor": [[2.48, 0, 0], [0, 4.03, 0], [0, 0, 3.14]]}, {"site": "S", "mean": -2.39, "tensor": [[-2.24, -0.38, 0.41], [-0.43, -2.47, 0.18], [0.28, 0.07, -2.47]]}]}, "ground_state": {"method": "r²SCAN", "program": "dft", "energy_above_hull_meV_per_atom": 35, "magnetic_order": "none"}, "notes_on_the_results": {"notes": ["Where the gap without exact exchange is narrow or closed, as it is here, HSE06's electronic permittivity can be far off."]}, "run_times": {"this_property": ["HSE06 single point (18 atoms, 24 k-points): 64 s on 16 vCPUs (Intel Xeon).", "HSE06 DFPT permittivity and Born charges with their ground state (18 atoms, 24 k-points, further k-points of its own for the field's response): 3.1 min on 32 vCPUs (AMD EPYC).", "Together these used 1.9 vCPU-hours."]}}